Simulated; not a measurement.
{"formula": "Lu2Ru2O7", "space_group": "Fd-3m", "property": "a calculation that gave no result", "of": {"calculation": "the electrons' response", "settings": {"functional": "hse06"}}, "method": {"name": "the electrons' response in HSE06, for the crystal as relaxed in r²SCAN", "program": "dft"}, "notes": ["The remaining notes are on the crystal's structure and ground state.", "r²SCAN can choose the wrong magnetic order, or give one to a crystal that really has none."], "caution": "The crystal's structure or ground state is in some doubt; see the notes after the results.", "structure": {"origin_choice": 2, "cell": {"a": 10.051}, "sites": [["Lu", "16c", 0, 0, 0], ["Ru", "16d", 0.5, 0.5, 0.5], ["O", "8a", 0.125, 0.125, 0.125], ["O", "48f", 0.4111, 0.125, 0.125]], "relaxed_in": "r²SCAN", "starting_structure": "a calculated one from the Materials Project"}, "ground_state": {"method": "r²SCAN", "program": "dft", "energy_above_hull_meV_per_atom": 0, "magnetic_order": "antiferromagnetic", "kind_of_order_is_decided_in_this_method": false}, "notes_on_the_results": {"notes": ["It was stopped before it finished.", "The remaining notes are on the crystal's structure and ground state.", "The magnetic order is undecided, since the states that were compared may fill their orbitals differently.", "In its magnetic order, a distortion shifts atoms by up to 0.02 Å, which is averaged out in the structure that is given.", "Without a U, the gap in r²SCAN of a compound with moments on an open d shell can be several times too narrow.", "The ground state leaves out spin–orbit coupling, which is strong on Ru, and can change or remove the moments, and with them the order and any gap."]}, "run_times": {"this_calculation": ["HSE06 single point (44 atoms, 3×3×3 k-mesh, spin-polarised): 23 min on 16 vCPUs (AMD EPYC).", "HSE06 DFPT permittivity and Born charges with their ground state, unfinished (44 atoms, 3×3×3 k-mesh, spin-polarised): 10 h on 32 vCPUs (AMD EPYC).", "Together these used 326 vCPU-hours."]}}